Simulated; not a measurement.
{"formula": "Ta5Ga2Sn", "space_group": "I4/mcm", "property": "Mössbauer parameters", "of": {"nucleus": "119Sn"}, "method": {"name": "r²SCAN", "program": "dft", "known_error": "In our tests its isomer shifts missed 27 measured ones by 0.12 mm/s on average, and its splittings were typically a quarter off, and too large for tin(II)."}, "notes": ["The parameters are for atoms at rest. Velocities are for the γ ray of 23.87 keV. The splitting has the sign of eQVzz, for the excited level's tabulated quadrupole moment Q of −132 mb (Stone, IAEA, INDC(NDS)-0833, 2021).", "The isomer shift is against CaSnO₃ or SnO₂, from the density at the nucleus by a straight line that is fitted to the measured shifts of 27 sites. How well it ranks similar crystals hasn't been tested.", "Spin–orbit coupling is left out, which can move the gradients at and beside Ta and Sn. In our tests it moved some heavy elements' by next to nothing, and Bi's in Bi₂Se₃ by over half.", "The remaining notes are on the crystal's structure and ground state.", "r²SCAN puts grey tin, the reference for Sn, about 0.1 eV per atom too far below white tin, the metal (against the real difference in Mehl et al., arXiv:2010.07168). So a metal's formation energy can be about 0.1 eV too high for each Sn atom, as our fit to measured intermetallics also finds, with a wide scatter. That changes its energy above the hull only where elemental Sn is a competing phase."], "values": {"sites": {"Sn": {"isomer_shift_mm_per_s": 1.43, "quadrupole_splitting_mm_per_s": -0.46, "Vzz_1e21_V_per_m2": 5.58, "asymmetry": 0, "Vzz_axis": "along c (towards a neighbouring Ta)"}}}, "structure": {"cell": {"a": 6.778, "c": 12.122}, "sites": [["Ta", "4c", 0, 0, 0], ["Ta", "16l", 0.1614, 0.6614, 0.1492], ["Ga", "8h", 0.3665, 0.8665, 0], ["Sn", "4a", 0, 0, 0.25]], "relaxed_in": "r²SCAN", "starting_structure": "a calculated one from the Alexandria database"}, "ground_state": {"method": "r²SCAN", "program": "dft", "energy_above_hull_meV_per_atom": 12, "magnetic_order": "none"}, "notes_on_the_results": {"notes": ["By Löwdin's projections, Sn's valence shell holds 1.22 s and 3.09 p electrons, of which the p orbital along the axis of Vzz holds 1.01 electrons, and the two across it 1.04 each on average. These counts move charge from anions to cations, so they compare only between sites with like neighbours, and to about 0.03 electron. In our tests an imbalance of under 0.2 electron followed the gradient poorly. In a few test crystals an s electron was worth about +3.6 mm/s of shift, and a p electron −0.4."]}, "run_times": {"this_property": ["r²SCAN single point with electric field gradients, 2 runs (16 atoms): 11 s (392 k-points) and 16 s (800 k-points) on 16 vCPUs.", "r²SCAN single point (16 atoms, 392 k-points): 15 s on 16 vCPUs (AMD EPYC).", "Together these used 11 vCPU-minutes."]}}